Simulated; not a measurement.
{"formula": "Cs2RbLaF6", "space_group": "P2_1/c", "property": "orbital make-up of the electronic states", "method": {"name": "r²SCAN, with Löwdin's projections of the states", "program": "our DFT code", "known_error": "In our tests on 61 crystals, our DFT code and VASP agreed within 0.05 eV on a centre and 1 point on a share nine times in ten, but another choice of orbitals often changes a share by 10 to 60% of itself, and typically moves a centre by 0.1 eV, or by 0.3 for an early metal's d and 0.7 for a metal's p."}, "notes": ["Our DFT code projects the states on free atoms' orbitals, made orthogonal by Löwdin's method, and our own script averages over energy, so counts and shares are approximate.", "A shell's centre is the mean energy of the middle 80% of its filled states, over all its element's atoms, and its marks are the means around their 10% and 90% points. Its count includes its share of the bonds, so a formally empty shell has one too.", "What a shell has below the lowest energy that is counted, as in the 2s bands of N, O and F, is left out, so its count can be short.", "Energies are from the valence-band top, and states are counted down to −12 eV, or −17 for Cs 5p and Rb 4p. A shell may have gaps between its marks, so its centre is a mean and needn't be a level. Weight in a distant band can pull a mark far out, and the centre too.", "The shares of the highest filled and the lowest empty state are means over any states that are degenerate with them. Those within 0.3 eV can differ, since a flatter band nearby can outweigh that state.", "The empty d shell of Cs isn't projected on, so the other atoms' shares take in part of that weight.", "The d shell of La is wide enough to take in part of the neighbours' states, so its weight in the filled states can be too high.", "The f shell of La is empty in the free atom, so its count is mixed in from other states, and its weight in the filled states depends much on the projection.", "These states are calculated without spin–orbit coupling, which would split Cs 5p and Rb 4p.", "The remaining notes are on the crystal's structure and ground state.", "The gap of a halide in r²SCAN is typically 25 to 35% too narrow, by our tests."], "caution": "Some of these results are doubtful; see the notes after them.", "structure": {"cell": {"a": 6.924, "b": 7.071, "c": 11.96, "beta": 125}, "sites": [["Cs", "4e", 0.2354, 0.0416, 0.7484], ["Rb", "2a", 0, 0, 0], ["La", "2d", 0.5, 0, 0.5], ["F", "4e", 0.1892, 0.1892, 0.4572], ["F", "4e", 0.2583, 0.7361, 0.4446], ["F", "4e", 0.3645, 0.039, 0.2726]], "relaxed_in": "r²SCAN", "starting_structure": "a calculated one from the Alexandria database"}, "values": {"filled_shells": {"Cs 5p": {"electrons_per_atom": 5.9, "centre_eV": -4.69, "lower_mark_eV": -4.8, "upper_mark_eV": -4.1}, "Rb 4p": {"electrons_per_atom": 6.0, "centre_eV": -6.66, "lower_mark_eV": -6.7, "upper_mark_eV": -6.5}, "La 5d": {"electrons_per_atom": 1.0, "centre_eV": -1.15, "lower_mark_eV": -2.6, "upper_mark_eV": -0.8}, "La 4f": {"electrons_per_atom": 0.2, "centre_eV": -0.43, "lower_mark_eV": -0.7, "upper_mark_eV": -0.1}, "F 2p": {"electrons_per_atom": 5.7, "centre_eV": -0.6, "lower_mark_eV": -1.3, "upper_mark_eV": -0.1}}, "shares_within_0.3_eV_of_the_valence_band_top_percent": {"F 2p": 93, "La 4f": 1, "the rest": 6}, "shares_within_0.3_eV_of_the_conduction_band_bottom_percent": {"F 2p": 1, "La 5d": 1, "the rest": 98}, "shares_of_the_highest_filled_state_percent": {"F 2p": 91, "La 4f": 1, "the rest": 8}, "shares_of_the_lowest_empty_state_percent": {"the rest": 99}}, "ground_state": {"method": "r²SCAN", "program": "our DFT code", "energy_above_hull_meV_per_atom": 23, "magnetic_order": "none"}, "notes_on_the_results": {"notes": ["The highest energy at which Cs 5p holds most of the states is −4.55 eV, and the next band begins 3.05 eV above that. The highest energy at which Rb 4p holds most of the states is −6.60 eV, and the next band begins 1.70 eV above that.", "The rest of the states lies in shells that aren't named, such as most elements' outer s, or in no orbital, as between the atoms. At the conduction-band bottom it is so large that the named shells are a poor description. Most metals' empty p shells aren't projected on, so their neighbours' counts and shares take in part of that weight."]}, "run_times": {"this_property": ["Our DFT code, r²SCAN single point with density of states (20 atoms, 48 k-points, 384-point k-mesh for the density of states): 43 s on 16 vCPUs (AMD EPYC)."]}}